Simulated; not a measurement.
{"formula": "Mn2As", "space_group": "Pm", "property": "altermagnetism and spin splitting", "method": {"name": "r²SCAN", "program": "dft", "known_error": "Its classing of a given order agreed with a second analysis for all 137 antiferromagnets in our tests, so it is as sure as the calculated order and structure."}, "notes": ["The remaining notes are on the crystal's structure and ground state.", "r²SCAN can give a metal moments that are too large, or that the real one lacks, and can choose the wrong order.", "r²SCAN's large moments on Mn made several metals' volumes over 5% too large in our tests."], "caution": "The crystal's structure or ground state is in some doubt; see the notes after the results.", "values": {"is_altermagnet": false, "largest_spin_moment_within_a_sphere_μB": 4.04}, "measured": ["Measured on Mn2As (Cu2Sb (C38) type, P4/nmm): ordered moment 3.7 μB (for Mn, 298 K, A site, neutron diffraction).", "Measured on Mn2As (tetragonal): ordered moment 3.5 μB (powder, for Mn, Mn(II) site, neutron diffraction).", "Measured on Mn2As (phase not stated): ordered moment 3.5 μB (for Mn, site II, neutron diffraction)."], "structure": {"cell": {"a": 6.475, "b": 3.769, "c": 6.492, "beta": 119.52}, "sites": [["Mn", "1a", 0, 0, 0], ["Mn", "1a", 0.237, 0, 0.7268], ["Mn", "1a", 0.4989, 0, 0.2386], ["Mn", "1b", 0.2468, 0.5, 0.4024], ["Mn", "1b", 0.6552, 0.5, 0.9811], ["Mn", "1b", 0.8378, 0.5, 0.5988], ["As", "1a", 0.5811, 0, 0.6513], ["As", "1a", 0.909, 0, 0.3224], ["As", "1b", 0.2496, 0.5, 0.9908]], "relaxed_in": "r²SCAN", "starting_structure": "a calculated one from the Materials Cloud three-dimensional crystals database, as copied in the data set Massive Atomic Diversity"}, "ground_state": {"method": "r²SCAN", "program": "dft", "energy_above_hull_meV_per_atom": 40, "magnetic_order": "antiferromagnetic", "kind_of_order_is_decided_in_this_method": false}, "notes_on_the_results": {"notes": ["In the calculated order, spins are parallel out to 2.81 Å, and opposed in all of the Mn2–Mn4 pairs at 2.85 Å and in all of the Mn1–Mn2 pairs at 2.86 Å. An element's sites are numbered as they come in the structure. The real crystal's pattern can be another.", "It isn't an altermagnet, since a translation takes one spin's atoms to the other's, which makes the two spins' bands the same at every k-point. None of the orders that were searched is one.", "The remaining notes are on the crystal's structure and ground state.", "The crystal's relaxation began in space group P-62m with 9 atoms in the primitive cell, and didn't keep that symmetry.", "The crystal lies 40 meV per atom above another structure of this formula, a measured one (COD 9008324) in space group P4/nmm.", "The magnetic order is undecided, since the lowest states are too close to rank with confidence."]}}